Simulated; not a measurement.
{"formula": "MgW4Ir5", "space_group": "P4/mmm", "property": "Mössbauer parameters", "of": {"nucleus": "193Ir"}, "method": {"name": "r²SCAN", "program": "dft", "known_error": "These runs use's own PAW data, which differ from the ground state's."}, "notes": ["Spin–orbit coupling is left out, which can move the gradients at and beside W and Ir. In our tests it moved some heavy elements' by next to nothing, and Bi's in Bi₂Se₃ by over half."], "values": {"sites": {"Ir1": {"isomer_shift_mm_per_s": 0.72, "quadrupole_splitting_mm_per_s": -1.01, "Vzz_1e21_V_per_m2": -6.57, "asymmetry": 0, "Vzz_axis": "along c"}, "Ir2": {"isomer_shift_mm_per_s": 0.8, "quadrupole_splitting_mm_per_s": 3.27, "Vzz_1e21_V_per_m2": 21.2, "asymmetry": 0, "Vzz_axis": "along c"}, "Ir3": {"isomer_shift_mm_per_s": 0.73, "quadrupole_splitting_mm_per_s": -0.92, "Vzz_1e21_V_per_m2": -5.96, "asymmetry": 0, "Vzz_axis": "along c"}}, "mean_isomer_shift_mm_per_s": 0.76}, "structure": {"cell": {"a": 2.793, "c": 19.103}, "sites": [["Mg", "1a", 0, 0, 0], ["W", "2g", 0, 0, 0.1953], ["W", "2g", 0, 0, 0.3985], ["Ir", "1d", 0.5, 0.5, 0.5], ["Ir", "2h", 0.5, 0.5, 0.1011], ["Ir", "2h", 0.5, 0.5, 0.2982]], "relaxed_in": "r²SCAN", "starting_structure": "a calculated one from the Alexandria database"}, "ground_state": {"method": "r²SCAN", "program": "dft", "energy_above_hull_meV_per_atom": 17, "magnetic_order": "none"}, "notes_on_the_results": {"notes": ["The parameters are for atoms at rest. Velocities are for the γ ray of 73 keV. The splitting has the sign of eQVzz, for the ground level's tabulated quadrupole moment Q of +751 mb (Stone, IAEA, INDC(NDS)-0833, 2021). A site's number counts its element's sites in the structure's order.", "By Löwdin's projections in the DFT code, Ir1's d orbitals hold 7.87 electrons, and dxy + dx²−y² − (dxz + dyz)/2 − dz² is +0.01, with z along the axis of Vzz; Ir2's d orbitals hold 8.13 electrons, and dxy + dx²−y² − (dxz + dyz)/2 − dz² is −0.06, with z along the axis of Vzz; Ir3's d orbitals hold 7.88 electrons, and dxy + dx²−y² − (dxz + dyz)/2 − dz² is +0.02, with z along the axis of Vzz. These counts move charge from anions to cations, so they compare only between sites with like neighbours, and to about 0.03 electron. A positive imbalance makes Vzz more positive, but uneven p orbitals, which aren't counted, often outweigh it.", "The isomer shift is against Ir metal, from the density at the nucleus by a straight line that is fitted to the measured shifts of 7 sites. So few sites make the known error itself unsure, and five of them are complex ions, which we calculated in salts of our own choice."]}, "run_times": {"this_property": ["r²SCAN single point with electric field gradients (10 atoms, 2,646 k-points): 2.3 min on 4 vCPUs (Intel Xeon).", "r²SCAN single point with electric field gradients on a coarser k-mesh as a check (10 atoms, 1,296 k-points): 48 s on 4 vCPUs (Intel Xeon).", "r²SCAN single point (10 atoms, 676 k-points): 34 s on 4 vCPUs (AMD EPYC).", "Together these used 15 vCPU-minutes."]}}